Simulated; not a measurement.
{"formula": "Cr2TiTe6", "space_group": "C2/m", "property": "magnetic ground state among collinear orders", "method": {"name": "r²SCAN+rVV10", "program": "dft", "known_error": "On metals of V to Ni other than oxides and halides in our tests, it told rightly whether a magnet has a net moment or is an antiferromagnet in 82 of 96, made strong magnets' net moments 14% too large on average, and gave moments to 13 of 22 that have no magnetic order. Its competing phases and elements may have used any of our builds. Put on one zero, their energies agreed within 0.13 meV per atom in nine of ten, but about one magnetic run in fifty ended in another state."}, "notes": ["The moments are spins alone, and a site's is that within a sphere whose radius is about 0.4 of its atom's shortest bond.", "A label such as Te1 counts that element's sites, in the structure's order.", "The values with spin–orbit coupling rest on a further run, with no atom moved and the spins started along c. All the others leave it out.", "The polarisation is averaged over about 0.1 eV.", "Moments that are too large can reverse the polarisation's sign, as they do in iron.", "In our tests, without rVV10, r²SCAN made most magnetic metals' net moments too large, a few by over half. A weak moment can be several times too large, and even a large one may not be real."], "caution": "Some of these results are doubtful; see the notes after them.", "structure": {"cell": {"a": 13.484, "b": 3.772, "c": 10.883, "beta": 118.06}, "sites": [["Cr", "4i", 0.3402, 0, 0.6754], ["Ti", "2a", 0, 0, 0], ["Te", "4i", -0.0013, 0, 0.253], ["Te", "4i", 0.3242, 0, 0.4187], ["Te", "4i", 0.3319, 0, 0.9191]], "relaxed_in": "r²SCAN+rVV10", "starting_structure": "a calculated one from the Alexandria database"}, "values": {"magnetic_order": "ferromagnetic", "kind_of_order_is_decided_in_this_method": true, "net_moment_μB_per_formula_unit": 5.28, "magnetisation_T": 0.25, "site_moments_μB": {"Cr": 2.97, "Ti": 0.08, "Te1": -0.13, "Te2": -0.18, "Te3": -0.07}, "spin_polarisation_at_fermi_level_percent": 20, "with_spin_orbit": {"sizes_of_spin_moments_μB": {"Cr": 2.97, "Te": {"from": 0.07, "to": 0.18}}, "net_spin_moment_μB_per_formula_unit": 5.24}, "without_it_on_the_same_k_points": {"sizes_of_spin_moments_μB": {"Cr": 2.95, "Te": {"from": 0.07, "to": 0.19}}, "net_spin_moment_μB_per_formula_unit": 5.1}, "list_of_orders": [{"order": "parallel spins", "energy_meV_per_magnetic_atom": 0}, {"order": "spins opposed in none of the Cr–Cr pairs at 3.77 Å, none at 3.92 Å, none at 6.32 Å and all at 6.99 Å", "energy_meV_per_magnetic_atom": 1.6}, {"order": "spins opposed in none of the Cr–Cr pairs at 3.77 Å, none at 3.92 Å, all at 6.32 Å and all at 6.99 Å", "energy_meV_per_magnetic_atom": 9.7}, {"order": "spins opposed in none of the Cr–Cr pairs at 3.77 Å, none at 3.92 Å, all at 6.32 Å and none at 6.99 Å", "energy_meV_per_magnetic_atom": 9.8}, {"order": "spins opposed in all of the Cr–Cr pairs at 3.77 Å, half at 3.92 Å, none at 6.32 Å and none at 6.99 Å", "energy_meV_per_magnetic_atom": 49}]}, "ground_state": {"method": "r²SCAN+rVV10", "program": "dft", "energy_above_hull_meV_per_atom": 22}, "notes_on_the_results": {"notes": ["By their coarse meshes of k-points, the list's energies can be several meV off.", "This is the lowest state found from 14 collinear starts. The list's distances and energies, per Cr, are from rougher runs with fewer k-points, on the structure relaxed from parallel spins. With the two compared states relaxed and with the full k-points, the best other state lies 4.6 meV per Cr higher. The list leaves out further states, from +37 up."]}}